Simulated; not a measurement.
{"formula": "MgZn4Te5", "space_group": "P3m1", "property": "spontaneous polarisation and its reversal", "method": {"name": "r²SCAN+rVV10, with a search for a non-polar structure from which the Berry phase could be followed, at 0 K", "program": "The DFT code, with our own scripts for that search", "known_error": "In our tests on eight crystals a second program repeated the reference's energy within about 4 meV per atom, but those references all had sound paths to their crystals, and lay less than 200 meV per atom above them."}, "notes": ["The reference was relaxed with its symmetry held, and is given with its own axes, origin and order of sites.", "The search went on to far references, which take a large shear, or a shift of over 1.2 Å for some atom or 0.56 Å as a root mean square.", "Of three far references that were found, DFT was given only the one that a learned potential, PET-OMat, chose after relaxing each itself. No value here is the potential's.", "The values leave out spin–orbit coupling.", "The remaining notes are on the crystal's structure and ground state.", "The gap in r²SCAN+rVV10 is typically 20 to 30% too narrow, by our tests.", "With spin–orbit coupling a gap in r²SCAN+rVV10 is usually too narrow, so it needn't be nearer the real one than the gap without."], "caution": "Some of these results are doubtful; see the notes after them.", "structure": {"cell": {"a": 4.33, "c": 35.871}, "sites": [["Mg", "1a", 0, 0, 0], ["Mg", "1a", 0, 0, 0.206], ["Zn", "1a", 0, 0, 0.4065], ["Zn", "1a", 0, 0, 0.6025], ["Zn", "1a", 0, 0, 0.7985], ["Zn", "1b", "1/3", "2/3", 0.1025], ["Zn", "1b", "1/3", "2/3", 0.3086], ["Zn", "1b", "1/3", "2/3", 0.5045], ["Zn", "1b", "1/3", "2/3", 0.7005], ["Zn", "1b", "1/3", "2/3", 0.8964], ["Te", "1a", 0, 0, 0.0778], ["Te", "1a", 0, 0, 0.2838], ["Te", "1a", 0, 0, 0.4801], ["Te", "1a", 0, 0, 0.6761], ["Te", "1a", 0, 0, 0.8721], ["Te", "1b", "1/3", "2/3", 0.1759], ["Te", "1b", "1/3", "2/3", 0.3821], ["Te", "1b", "1/3", "2/3", 0.5781], ["Te", "1b", "1/3", "2/3", 0.7741], ["Te", "1b", "1/3", "2/3", 0.9699]], "relaxed_in": "r²SCAN+rVV10", "starting_structure": "a calculated one from the Alexandria database"}, "values": {"spontaneous_polarisation_μC_per_cm2": null, "switching_barrier_upper_bound_meV_per_atom": null, "polar_well_depth_upper_bound_meV_per_atom": null, "ideal_switching_field_upper_bound_MV_per_cm": null, "reference_energy_above_the_crystal_meV_per_atom": 150, "reference_structure": {"space_group": "P-6m2", "cell": {"a": 4.435, "c": 34.553}, "sites": [["Mg", "2g", 0, 0, 0.3834], ["Zn", "1a", 0, 0, 0], ["Zn", "1d", "1/3", "2/3", 0.5], ["Zn", "2g", 0, 0, 0.1778], ["Zn", "2h", "1/3", "2/3", 0.0803], ["Zn", "2h", "1/3", "2/3", 0.2784], ["Te", "1b", 0, 0, 0.5], ["Te", "1c", "1/3", "2/3", 0], ["Te", "2g", 0, 0, 0.0981], ["Te", "2g", 0, 0, 0.2997], ["Te", "2h", "1/3", "2/3", 0.1989], ["Te", "2h", "1/3", "2/3", 0.4092]]}}, "ground_state": {"method": "r²SCAN+rVV10", "program": "dft", "energy_above_hull_meV_per_atom": 17, "magnetic_order": "none"}, "notes_on_the_results": {"notes": ["No polarisation or barrier is given. The reference is a non-polar structure halfway to the reversed crystal, but it has no gap, or one under 0.15 eV, in r²SCAN+rVV10 (whose gaps are usually too narrow). Each atom is taken straight to a nearby place of its kind in the reversed copy, so routes on which a group turns far, and most on which layers slide, aren't tried.", "With no path to it, a reference this high says little of how firmly the crystal is polar, and no depth is given for the polar well.", "A far one, in space group P4/mmm, lies 243 meV per atom above the crystal. It gives no polarisation, since it has no gap, or one under 0.15 eV, in r²SCAN+rVV10 (whose gaps are usually too narrow).", "The remaining notes are on the crystal's structure and ground state.", "The ground state's band edges weren't searched for again with spin–orbit coupling, so its gap with that may be too wide."]}, "run_times": {"this_property": ["r²SCAN+rVV10 relaxation, 6 runs (20 atoms): from 32 s (27 k-points, 14 steps) to 58 s (242 k-points, 5 steps) on 16 vCPUs (AMD EPYC), summing to 4.2 min.", "The learned potential PET-OMat, screening of polarisation-switching paths (20 atoms, 3 paths): 22 s on 4 vCPUs (Intel Xeon).", "r²SCAN+rVV10 single point (20 atoms, 196 k-points): 20 s on 16 vCPUs (AMD EPYC).", "Together these used 74 vCPU-minutes."]}}